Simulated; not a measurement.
{"formula": "CuCd2InS4", "space_group": "I-42m", "property": "Seebeck coefficient against doping and temperature", "of": {"carriers": "holes"}, "method": {"name": "Boltzmann equation at a constant relaxation time, on r²SCAN's bands with spin–orbit coupling", "program": "The DFT code and BoltzTraP2 26.3.1", "known_error": "In our tests on 18 doped crystals with gaps under 1 eV in r²SCAN, it missed 76 measured coefficients by 24 μV/K in the median, and nine in ten by under 100."}, "notes": ["BoltzTraP2 interpolated the bands from 102 k-points that symmetry leaves distinct, and misses further points near the edges by about 2 meV.", "Each mass is that of one parabolic band with as many holes and the same conductivity or Seebeck coefficient. Those are of the holes alone, and count the undoped crystal's own among them.", "The values without an axis are for grains of all orientations side by side.", "While one sign of carrier conducts, the coefficient depends on how the relaxation time changes with energy, and not on its length. The second set of values has scattering in proportion to the density of states, which in doped crystals missed measurements by more, nearly always falling short, and sometimes had the wrong sign.", "Doping only moves the Fermi level in the static crystal's bands, which is crude at 10²¹ per cm³. Phonon drag and polarons are left out, and whether the crystal can be so doped or so heated isn't calculated.", "The remaining notes are on the crystal's structure and ground state.", "r²SCAN puts Cu's and Ag's filled d levels too high, so such a compound's gap is typically 0.6 to 1.1 eV too narrow, and can close."], "caution": "Some of these results are doubtful; see the notes after them.", "values": {"net_doping_per_cm3": [1e+18, 1e+19, 1e+20, 1e+21], "seebeck_coefficient_microvolt_per_K": {"300 K": [595, 401, 229, 96], "600 K": [594, 528, 336, 159], "900 K": [-224, 365, 385, 198]}, "seebeck_coefficient_with_scattering_by_density_of_states_microvolt_per_K": {"300 K": [452, 260, 113, 45], "600 K": [-523, 309, 224, 84], "900 K": [-306, -407, 94, 120]}, "seebeck_coefficient_by_axis_microvolt_per_K": {"a": {"300 K": [612, 416, 237, 98], "600 K": [597, 534, 340, 161], "900 K": [-224, 368, 388, 200]}, "c": {"300 K": [569, 377, 215, 94], "600 K": [589, 519, 327, 156], "900 K": [-225, 359, 378, 192]}}, "conductivity_over_relaxation_time_1e18_per_ohm_m_s": {"300 K": [0.02, 0.2, 1.9, 17], "600 K": [0.019, 0.17, 1.6, 15], "900 K": [0.19, 0.17, 1.4, 12]}, "conductivity_over_relaxation_time_by_axis_1e18_per_ohm_m_s": {"a": {"300 K": [0.018, 0.18, 1.8, 17], "600 K": [0.018, 0.17, 1.6, 15], "900 K": [0.2, 0.17, 1.4, 13]}, "c": {"300 K": [0.023, 0.23, 2.0, 17], "600 K": [0.019, 0.17, 1.7, 15], "900 K": [0.19, 0.17, 1.3, 12]}}, "undoped_seebeck_coefficient_microvolt_per_K": {"600 K": -401, "900 K": -267}, "undoped_seebeck_coefficient_with_scattering_by_density_of_states_microvolt_per_K": {"600 K": -452, "900 K": -279}, "undoped_seebeck_coefficient_by_axis_microvolt_per_K": {"a": {"600 K": -402, "900 K": -267}, "c": {"600 K": -397, "900 K": -267}}, "undoped_conductivity_over_relaxation_time_1e18_per_ohm_m_s": {"600 K": 0.02, "900 K": 0.25}, "undoped_conductivity_over_relaxation_time_by_axis_1e18_per_ohm_m_s": {"a": {"600 K": 0.02, "900 K": 0.25}, "c": {"600 K": 0.019, "900 K": 0.25}}, "undoped_carriers_of_each_sign_per_cm3": {"600 K": 9.4e+16, "900 K": 1.4e+18}, "fermi_level_below_the_valence_band_top_eV": {"300 K": [-0.1, -0.04, 0.03, 0.14], "600 K": [-0.28, -0.16, -0.04, 0.11], "900 K": [-0.44, -0.32, -0.14, 0.06]}, "conductivity_mass_in_electron_masses": {"300 K": [1.4, 1.4, 1.5, 1.6], "600 K": [1.7, 1.7, 1.7, 1.9], "900 K": [2.1, 2.1, 2.1, 2.3]}, "seebeck_mass_in_electron_masses": {"300 K": [2.2, 2.3, 2.7, 3.4], "600 K": [3.1, 3.1, 3.1, 3.3], "900 K": [3.1, 3.1, 3.1, 3.1]}, "highest_power_factor_over_relaxation_time_1e10_W_per_m_K2_s": {"300 K": 16, "600 K": 38, "900 K": 48}, "doping_at_that_power_factor_per_cm3": {"300 K": 7e+20, "600 K": 1e+21, "900 K": 1e+21}, "seebeck_coefficient_at_that_power_factor_microvolt_per_K": {"300 K": 114, "600 K": 159, "900 K": 198}, "gap_of_these_bands_eV": 0.59}, "structure": {"cell": {"a": 5.68, "c": 11.516}, "sites": [["Cu", "2a", 0, 0, 0], ["Cd", "4d", 0, 0.5, 0.25], ["In", "2b", 0, 0, 0.5], ["S", "8i", 0.2372, 0.2372, 0.1152]], "relaxed_in": "r²SCAN", "starting_structure": "a calculated one, made by putting other elements into a structure from the Materials Project or the Crystallography Open Database and relaxing it with the learned potential PET-OMat"}, "ground_state": {"method": "r²SCAN", "program": "dft", "energy_above_hull_meV_per_atom": 11, "magnetic_order": "none"}, "notes_on_the_results": {"notes": ["The undoped crystal's own electrons and holes change the coefficient by 10 μV/K or more up to 10¹⁸ per cm³ at 600 K and up to 10¹⁹ at 900 K, and the second set's often at heavier doping and lower temperature too. Those values, of which some even have their sign reversed, hang on the gap, and on giving electrons and holes the same relaxation time. r²SCAN usually makes a gap too narrow. HSE06 gives these bands a gap of 1.47 eV.", "The bands have a gap of 0.59 eV, against a gap of 0.60 eV without spin–orbit coupling.", "Within 0.3 eV of their top, the valence bands have maxima at Γ (one valley), at Γ (one valley, 0.07 eV lower) and at Γ (one valley, 0.09 eV lower).", "The undoped values hang on the gap, and the coefficient above all on the assumption that electrons and holes have the same relaxation time. At 600 K they hold only for a perfect crystal, since a real one's defects can outnumber so few carriers. At 300 K the gap is too wide for the sums to give them.", "The highest power factor is sought among the dopings of 10¹⁷ to 10²¹ per cm³ that give the coefficient the carriers' own sign, and leave the Fermi level within 0.5 eV of the gap. At 600 and 900 K it is still rising at one of those limits."]}, "run_times": {"this_property": ["r²SCAN+SOC single point with band energies, 4 runs (8 atoms, 5×5×5 k-mesh): from 12 s (bands at 15 k-points) to 21 s (bands at 64 k-points) on 16 vCPUs (AMD EPYC), summing to 60 s.", "BoltzTraP2, band interpolation and Boltzmann transport (8 atoms, 12 bands, 102 irreducible k-points): 11 s on 4 vCPUs (AMD EPYC).", "BoltzTraP2, band interpolation and search for valleys (8 atoms, 12 bands, 102 irreducible k-points): 10 s on 4 vCPUs (AMD EPYC).", "Together these used 17 vCPU-minutes."]}}